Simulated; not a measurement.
{"formula": "Na2In2SiS6", "space_group": "Cc", "property": "relaxed structure and ground state", "method": {"name": "r²SCAN+D3", "program": "dft", "in_general": "The crystal is relaxed with density functional theory in a plane-wave PAW code, using r²SCAN+D3, with spin. That is r²SCAN, a meta-GGA functional, with the D3(BJ) correction for dispersion forces. DFT starts from a learned potential's guess (PET-MAD or PET-OMat) where that lies near the starting structure, and from the starting structure too where the guess goes far. A few collinear magnetic orders are tried wherever a moment survives, and the relaxation keeps the starting symmetry unless such an order lowers it. All this is at 0 K, for perfectly ordered crystals, without zero-point energy, spin–orbit coupling or a Hubbard U. D3 adds an attraction between pairs of atoms, whose strength goes by their elements and their numbers of neighbours. It is used with Becke–Johnson damping and without its three-body term. D4 has one, but its pair terms differ too, since they depend on charges and have other fitted numbers. In the binding between layers, chains or molecules, that difference outweighed the triples in about half of 38 crystals that we compared. For some elements the pairs' strength can change abruptly with the number of neighbours, which put steps of up to 75 meV per atom in the energies of their measured crystals as we scaled the cells. Such steps turned up with Cr, Mn, Fe, Co, Ni, Ge, Mo, Tc, Ru, Pd, In, Sn, W, Re, Tl and Pb, though seldom with some of them."}, "notes": ["The dispersion term of r²SCAN+D3 can change abruptly with an atom's number of neighbours. As we scaled measured crystals' cells, this put steps of up to 5 meV per atom in the energies of some with In. We didn't check this crystal or its elements' references for such a step. One could make its cell and energy wrong."], "values": {"volume_Å3_per_atom": 24.42, "density_g_per_cm3": 3.07, "formation_energy_eV_per_atom": -1.035, "band_gap_eV": 2.85, "least_direct_gap_eV": 2.85, "magnetic_order": "none"}, "structure": {"cell": {"a": 12.014, "b": 7.736, "c": 12.205, "beta": 108.67}, "sites": [["Na", "4a", 0, 0.074, 0], ["Na", "4a", 0.2184, 0.3013, 0.6734], ["In", "4a", 0.0394, 0.4138, 0.3142], ["In", "4a", 0.3538, 0.0586, 0.0104], ["Si", "4a", 0.2935, 0.2224, 0.2558], ["S", "4a", 0.0201, 0.2766, 0.4871], ["S", "4a", 0.2182, 0.004, 0.3106], ["S", "4a", 0.2193, 0.2488, 0.074], ["S", "4a", 0.2529, 0.4472, 0.3383], ["S", "4a", 0.4162, 0.2039, 0.6282], ["S", "4a", 0.4797, 0.2254, 0.3032]], "relaxed_in": "r²SCAN+D3", "starting_structure": "a measured one from the Crystallography Open Database", "before_relaxation": {"space_group": "Cc", "cell": {"a": 11.983, "b": 7.786, "c": 12.126, "beta": 108.15}, "sites": [["Na", "4a", 0, 0.0696, 0], ["Na", "4a", 0.2175, 0.3169, 0.661], ["In", "4a", 0.0348, 0.4168, 0.3085], ["In", "4a", 0.3516, 0.0585, 0.0054], ["Si", "4a", 0.2909, 0.22, 0.2539], ["S", "4a", 0.0159, 0.2791, 0.4813], ["S", "4a", 0.216, 0.0031, 0.3085], ["S", "4a", 0.2194, 0.2454, 0.0715], ["S", "4a", 0.2478, 0.4441, 0.3333], ["S", "4a", 0.4147, 0.1982, 0.623], ["S", "4a", 0.4765, 0.2237, 0.3024]]}}, "measured": ["Measured at an unlisted temperature: a = 11.983 Å, b = 7.786 Å, c = 12.126 Å and β = 108.15° (Yohannan and Vidyasagar, Journal of Solid State Chemistry, 2016; COD 1561502). The relaxed volume is the same. In the measured cell, the relaxed fractional coordinates put every atom within 0.17 Å of its measured place."], "notes_on_the_results": {"notes": ["Relaxed Na₂In₂SiS₆: space group Cc, 22 atoms in the primitive cell, 24.42 Å³ per atom, 3.07 g/cm³", "Neighbours: Na1 has 5 S at 2.72 to 3.00 Å [distorted NaS₅ trigonal bipyramid]. Na2 has 4 S at 2.71 to 2.90 Å [NaS₄, with angles of 93 to 123°]. In1 and In2 have 4 S at 2.44 to 2.51 Å [InS₄ tetrahedron, angles 98 to 116°]. Si has 4 S (3 at 2.12 and 1 at 2.14 Å) [SiS₄ tetrahedron, angles 104 to 116°]. S1 and S5 have 2 In at 2.44 to 2.46 Å (100 to 102° apart) and 2 Na at 2.71 to 2.73 Å. S2, S3 and S6 have 1 Si at 2.12 Å, 1 In at 2.49 to 2.51 Å and 1 Na at 2.80 to 2.90 Å. S4 has 1 Si at 2.14 Å, 1 In at 2.50 Å and 2 Na at 2.73 and 3.00 Å. The shortest In–Si distance is 3.53 Å, Na–Si 3.58 Å, In–In 3.76 Å and Na–In 3.85 Å.", "DFT ends in this structure both from the starting structure and from a learned potential's guess.", "Formation energy: −1.035 eV per atom, from bcc Na (space group Im-3m), fcc In (space group Fm-3m, not its usual form), Si (space group Fd-3m) and orthorhombic S₈ (space group Fddd).", "Magnetism: no moments survive from a start with parallel spins.", "Band gap (r²SCAN+D3): 2.85 eV, direct, at Γ."]}, "run_times": {"this_calculation": ["The learned potential PET-MAD, first guess at the structure, which DFT may not use (22 atoms): 13 s on 4 vCPUs (AMD EPYC).", "r²SCAN+D3 single point, 3 runs (22 atoms): from 9 s (24 k-points, spin-polarised) to 17 s (72 k-points) on 16 vCPUs, summing to 40 s.", "r²SCAN+D3 relaxation, 2 runs (22 atoms): 11 s (15 k-points, 6 steps) and 16 s (24 k-points, 7 steps) on 16 vCPUs (Intel Xeon).", "r²SCAN+D3 single point with band energies (22 atoms, 24 k-points, bands at 54 k-points): 18 s on 16 vCPUs (AMD EPYC).", "r²SCAN+D3 single point with band energies (22 atoms, 24 k-points, bands at 5 k-points): 34 s on 4 vCPUs (AMD EPYC).", "s-dftd3, D3 dispersion energies at several volumes (22 atoms): 2 s on 4 vCPUs (AMD EPYC).", "Together these used 26 vCPU-minutes."]}}